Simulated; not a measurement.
{"formula": "TiV2N", "space_group": "P4/nmm", "property": "magnetic moments under pressure", "method": {"name": "r²SCAN, from cells of slightly less and more volume with the shape and atoms relaxed, at 0 K", "program": "dft", "known_error": "In our tests of r²SCAN on three strongly magnetic metals, the net moment's fall with pressure was within 12% of the measured one in two of them, but three times too small in YFe₂, and in 29 crystals whose d ln m/d ln V was 1 or more, another meta-GGA found no magnetic order in half, and typically differed by a factor of two in the rest."}, "notes": ["The remaining notes are on the crystal's structure and ground state.", "r²SCAN can give a metal moments that are too large, or that the real one lacks, and can choose the wrong order."], "caution": "The crystal's structure or ground state is in some doubt; see the notes after the results.", "values": {"log_moment_slope_with_log_volume": 6.58, "hydrostatic_bulk_modulus_GPa": 196}, "structure": {"origin_choice": 2, "cell": {"a": 3.015, "c": 10.33}, "sites": [["Ti", "2c", 0.25, 0.25, 0.0977], ["V", "2c", 0.25, 0.25, 0.4285], ["V", "2c", 0.25, 0.25, 0.708], ["N", "2c", 0.25, 0.25, 0.8987]], "relaxed_in": "r²SCAN", "starting_structure": "a calculated one from the Alexandria database"}, "ground_state": {"method": "r²SCAN", "program": "dft", "energy_above_hull_meV_per_atom": 5, "magnetic_order": "antiferromagnetic"}, "notes_on_the_results": {"notes": ["With 2% less and more volume (steps of 0.02 in ln V), and the shape and atoms relaxed, in the same magnetic order, the pressure changes by +4.13 and −3.71 GPa, which is a bulk modulus of 196 GPa. Each 1% of volume changes a by 0.27% and c by 0.45%.", "The integral of the spin density's size, which is 0.46 μB per atom, changes by −13.04% when squeezed and by +13.29% when stretched, so d ln m/d ln V is 6.58.", "The remaining notes are on the crystal's structure and ground state.", "In its magnetic order, a distortion strains the crystal by up to 0.3%, which is averaged out in the structure that is given."]}, "run_times": {"this_property": ["r²SCAN relaxation in a fixed cell, 8 runs (16 atoms, 486 k-points, spin-polarised): from 25 s (1 step) to 46 s (4 steps) on 16 vCPUs (AMD EPYC), summing to 4.9 min."]}}